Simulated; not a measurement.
{"formula": "CaCo2Cl6", "space_group": "C2/m", "property": "refractive index and optical absorption", "method": {"name": "r²SCAN+U+rVV10 by independent particles, moved to HSE06's gap, without excitons, local fields, phonons or spin–orbit coupling", "program": "dft", "known_error": "We have no test on magnets, and in our tests on 54 other crystals with direct gaps over 1.2 eV, it missed the refractive index measured below the gap by 3% on average."}, "notes": ["In a magnet one shift for all transitions is crude, and those within an ion's own shell, which colour many such crystals, are missing. Local fields would lower the index and the absorption most for light polarised perpendicular to its layers. In our tests on four layered semiconductors, that index less the one within the layers was 0.2 to 0.6 too high, so a large birefringence may be half the real one, and a small one many times too small or of the wrong sign.", "The onsets share the error of HSE06's gap. In our tests on 44 magnetic insulators of 3d metals, HSE06 missed the measured gap, mostly an edge of absorption, by 0.7 eV on average, and was usually too wide.", "The remaining notes are on the crystal's structure and ground state.", "In our tests on five chlorides and bromides, the gap in r²SCAN with a U was up to 1.5 eV too narrow.", "r²SCAN+U+rVV10 can choose the wrong magnetic order, or give one to a crystal that really has none."], "values": {"refractive_index_at_long_wavelengths": 1.71, "electronic_permittivity": 2.94, "refractive_index_at_589_nm": 1.74, "refractive_index_at_589_nm_by_polarisation": {"at 7° from c": 1.73, "at 15° from a": 1.75, "at 12° from b": 1.75}, "birefringence_at_long_wavelengths": 0.017, "birefringence_at_589_nm": 0.02, "abbe_number": 36, "onset_of_direct_absorption_at_1_per_μm_eV": 4.58, "onset_above_band_gap_eV": 0.08, "onset_of_direct_absorption_at_10_per_μm_eV": 4.87, "direct_absorption_at_589_nm_per_μm": 0, "efficiency_of_an_ideal_solar_cell_0.5_μm_thick_by_direct_absorption_percent": 0.0}, "structure": {"cell": {"a": 12.352, "b": 3.859, "c": 9.896, "beta": 93.02}, "sites": [["Ca", "2a", 0, 0, 0], ["Co", "4i", 0.2799, 0, 0.287], ["Cl", "4i", 0.0996, 0, 0.247], ["Cl", "4i", 0.1618, 0, 0.6056], ["Cl", "4i", 0.3605, 0, 0.0784]], "relaxed_in": "r²SCAN+U+rVV10 (U = 2.3 eV on Co)", "starting_structure": "a calculated one from the Alexandria database"}, "ground_state": {"method": "r²SCAN+U+rVV10", "program": "dft", "energy_above_hull_meV_per_atom": 90, "magnetic_order": "antiferromagnetic"}, "notes_on_the_results": {"notes": ["Every transition is moved up by 1.07 eV, which makes the least direct gap 4.49 eV, as in HSE06. That is also its band gap.", "The transition across r²SCAN+U+rVV10's least direct gap is forbidden or nearly so: its Kane energy 2|p|²/m is under 0.01 eV. No transition at that point up to 3.0 eV higher has a mean Kane energy of 1 eV.", "The polarisations' onsets lie close together: their spread, from where one reaches 1 per μm to where all do, is 0.08 eV.", "Up to 11 eV, the mean ε₂, smoothed by 0.1 eV, has a peak of 0.85 at 5.0 eV."]}, "run_times": {"this_property": ["HSE06 single point with band energies (18 atoms, 12 k-points, bands at 8 k-points, spin-polarised): 70 s on 16 vCPUs (Intel Xeon).", "r²SCAN+U+rVV10 single point with independent-particle optics (18 atoms, 96 k-points, 201 bands, k·p interpolation between the k-points, spin-polarised): 3.2 min on 16 vCPUs (Intel Xeon).", "r²SCAN+U+rVV10 single point with independent-particle optics (18 atoms, 96 k-points, 1 k-point for the optics, 67 empty bands, spin-polarised): 2.0 min on 16 vCPUs (Intel Xeon).", "Together these used 1.7 vCPU-hours."]}}